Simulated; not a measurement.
{"formula": "SnNb2O6", "space_group": "C2/c", "property": "vacancy", "of": {"defect": "O vacancy", "site": ["O", "8f", 0.0729, 0.0804, 0.5929], "charge": 0}, "method": {"name": "r²SCAN supercell, relaxed in a fixed cell", "program": "dft", "known_error": "In 25 pure metals the vacancy's energy was 0.3 eV from the measured one on average and up to 1.1 eV off, and O's in twelve oxides 0.8 eV and up to 1.9; no alloy or metallic compound was checked, and of magnetic compounds only two oxides, whose O vacancies were 0.3 and 0.9 eV too high."}, "notes": ["It is in a supercell of 72 atoms that repeats every 10.4 Å.", "In the compound the chemical potential of O is at most its element's, and wherever it is lower, the vacancy costs less by as much.", "Only the neutral defect was calculated, though in a crystal with a gap a charged one may cost less.", "An element's sites are numbered in the order in which the structure lists them.", "The values leave out spin–orbit coupling.", "The remaining notes are on the crystal's structure and ground state.", "The gap in r²SCAN is typically 20 to 30% too narrow, by our tests."], "structure": {"cell": {"a": 17.168, "b": 4.892, "c": 5.586, "beta": 91.39}, "sites": [["Sn", "4e", 0, 0.2273, 0.25], ["Nb", "8f", 0.1699, 0.2407, 0.6749], ["O", "8f", 0.0729, 0.0804, 0.5929], ["O", "8f", 0.1435, 0.4602, 0.9269], ["O", "8f", 0.2191, 0.0609, 0.3508]], "relaxed_in": "r²SCAN", "starting_structure": "a measured one from the Crystallography Open Database"}, "values": {"formation_energy_with_its_atom_put_in_its_element_eV": 5.19, "the_same_with_no_atom_moved_eV": 5.54, "element_as": "O₂ molecules", "change_of_net_moment_muB": 0.0}, "ground_state": {"method": "r²SCAN", "program": "dft", "energy_above_hull_meV_per_atom": 0, "magnetic_order": "none"}, "notes_on_the_results": {"notes": ["Of the sites that DFT relaxed, the cheapest is O1.", "Relaxing moves the nearest atoms: 1 Nb by 0.18 Å outwards; 1 Sn by 0.29 Å inwards.", "The crystal's gap in r²SCAN is 1.93 eV, and the vacancy leaves 2.0 electrons in it, about 1.0 eV above the valence band.", "A learned potential (PET-OMat) gave DFT its first guesses, and found no other low minimum by pushing the atoms around this vacancy. From the undistorted crystal, DFT reached the same energy. Also relaxed: O2 from its first guess, 0.54 eV higher (its largest move is Nb's 0.38 Å and its highest filled level lies about 1.7 eV above the valence band); O2 from the undistorted crystal, 0.68 eV higher (its largest move is Nb's 0.21 Å and its highest filled level lies about 1.6 eV above the valence band); O3 from the undistorted crystal, 1.06 eV higher (its largest move is Nb's 0.18 Å and its highest filled level lies about 1.3 eV above the valence band); O3 from its first guess, 1.23 eV higher."]}, "run_times": {"this_property": ["The learned potential PET-OMat, relaxations of a supercell with a vacancy (71 atoms, 3 defect positions): 80 s on 16 vCPUs (AMD EPYC).", "r²SCAN relaxation in a fixed cell, 10 runs (8 k-points): from 2.4 min (72 atoms, 6 steps) to 27 min (71 atoms, spin-polarised, 14 steps) on 16 vCPUs, summing to 1.7 h.", "r²SCAN single point, 18 runs (71 atoms): from 57 s (8 k-points) to 4.9 min (8 k-points, spin-polarised) on 16 vCPUs, summing to 43 min.", "r²SCAN single point, 2 runs (18 atoms): 6 s (32 k-points) and 14 s (108 k-points) on 4 vCPUs (AMD EPYC).", "Together these used 40 vCPU-hours.", "Its runs, timed or not, include those on the perfect crystal, but not any shared ones behind its element's energy."]}}